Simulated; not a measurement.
{"series": "surface segregation, as the cover changes (dopant: B; crystal: Ge; face: (001)-2×1; in a cell of four dimers)", "what_changes": "the cover", "about": "These values are gathered from the members' own records, and the series may have further members that aren't given here. A pair of members is compared in the methods that have both. The methods disagree on it if two put it in opposite orders, each by more than any stated margin, and it's otherwise too close to tell if one is within that margin. Signs are counted likewise. A percentage is null where the mean size is within the margin. Agreement between methods doesn't show that they're right.", "quantities": [{"quantity": "the segregation energy from a deep layer to the lowest site in the outermost layer of the atoms that it replaces, with any cover left in place, in eV", "methods_and_checks": ["Plane-wave PAW DFT on slabs in the DFT code, with no zero-point terms. The structures were relaxed with r²SCAN+rVV10, and any other method is a single point on those. This sort of step missed our check against measurements. Against 6 measured segregation enthalpies on Si(001) and Ge(001), r²SCAN+rVV10 was off by 0.29 eV on average (53% of their mean size), and too low in 4. On the same structures the error was 0.30 eV (53%) in HSE06-D3(BJ), 0.26 eV (47%) in rev-vdW-DF2, 0.28 eV (51%) in RPBE. Of 9 differences over 0.3 eV between those cases, r²SCAN+rVV10 had the right sign in 8, and was off by 0.39 eV (72%) on average. The references are all one laboratory's, from growth that may not have reached equilibrium, and no compound was checked. RPBE has no dispersion term, so can put a state that dispersion binds, as it does a large adsorbed molecule, far too high. The methods' agreement is therefore also counted without it. "], "members": [{"member": "Cl", "r²SCAN+rVV10": -0.04, "HSE06-D3(BJ)": -0.02, "rev-vdW-DF2": -0.08, "RPBE": -0.08}, {"member": "H", "r²SCAN+rVV10": -0.14, "HSE06-D3(BJ)": -0.16, "rev-vdW-DF2": -0.17, "RPBE": -0.23}, {"member": "none", "note": "Its own record lists a doubt.", "r²SCAN+rVV10": 0.06, "HSE06-D3(BJ)": 0.07, "rev-vdW-DF2": 0.45, "RPBE": 0.49}], "agreement": {"margin": 0.03, "all methods but RPBE": {"on_each_member's_sign": {"agree": 2, "disagree": 0, "too_close_to_tell": 1}, "on_each_pair's_order": {"agree": 3, "disagree": 0}}, "all methods": {"on_each_member's_sign": {"agree": 2, "disagree": 0, "too_close_to_tell": 1}, "on_each_pair's_order": {"agree": 3, "disagree": 0}}, "HSE06-D3(BJ) against r²SCAN+rVV10": {"on_each_member's_sign": {"agree": 2, "disagree": 0, "too_close_to_tell": 1}, "on_each_pair's_order": {"agree": 3, "disagree": 0}, "mean_difference": 0.00333, "mean_absolute_difference_as_percent_of_the_mean_size": 20.8, "mean_absolute_difference_in_changes_between_members_as_percent_of_their_mean_size": 20.0}, "rev-vdW-DF2 against r²SCAN+rVV10": {"on_each_member's_sign": {"agree": 3, "disagree": 0}, "on_each_pair's_order": {"agree": 3, "disagree": 0}, "mean_difference": 0.107, "mean_absolute_difference_as_percent_of_the_mean_size": 191.7, "mean_absolute_difference_in_changes_between_members_as_percent_of_their_mean_size": 215.0}, "RPBE against r²SCAN+rVV10": {"on_each_member's_sign": {"agree": 3, "disagree": 0}, "on_each_pair's_order": {"agree": 3, "disagree": 0}, "mean_difference": 0.1, "mean_absolute_difference_as_percent_of_the_mean_size": 233.3, "mean_absolute_difference_in_changes_between_members_as_percent_of_their_mean_size": 260.0}}}, {"quantity": "the segregation energy from a deep layer to the lowest site in the second outermost layer of the atoms that it replaces, with any cover left in place, in eV", "methods_and_checks": ["Plane-wave PAW DFT on slabs in the DFT code, with no zero-point terms. The structures were relaxed with r²SCAN+rVV10, and any other method is a single point on those. This sort of step missed our check against measurements. Against 6 measured segregation enthalpies on Si(001) and Ge(001), r²SCAN+rVV10 was off by 0.29 eV on average (53% of their mean size), and too low in 4. On the same structures the error was 0.30 eV (53%) in HSE06-D3(BJ), 0.26 eV (47%) in rev-vdW-DF2, 0.28 eV (51%) in RPBE. Of 9 differences over 0.3 eV between those cases, r²SCAN+rVV10 had the right sign in 8, and was off by 0.39 eV (72%) on average. The references are all one laboratory's, from growth that may not have reached equilibrium, and no compound was checked. RPBE has no dispersion term, so can put a state that dispersion binds, as it does a large adsorbed molecule, far too high. The methods' agreement is therefore also counted without it. "], "members": [{"member": "Cl", "r²SCAN+rVV10": -0.01, "HSE06-D3(BJ)": -0.01, "rev-vdW-DF2": -0.03, "RPBE": -0.06}, {"member": "H", "r²SCAN+rVV10": 0.13, "HSE06-D3(BJ)": 0.12, "rev-vdW-DF2": 0.09, "RPBE": 0.03}, {"member": "none", "note": "Its own record lists a doubt.", "r²SCAN+rVV10": 0.0, "HSE06-D3(BJ)": -0.02, "rev-vdW-DF2": 0.27, "RPBE": 0.29}], "agreement": {"margin": 0.03, "all methods but RPBE": {"on_each_member's_sign": {"agree": 1, "disagree": 0, "too_close_to_tell": 2}, "on_each_pair's_order": {"agree": 1, "disagree": 1, "too_close_to_tell": 1}}, "all methods": {"on_each_member's_sign": {"agree": 0, "disagree": 0, "too_close_to_tell": 3}, "on_each_pair's_order": {"agree": 1, "disagree": 1, "too_close_to_tell": 1}}, "HSE06-D3(BJ) against r²SCAN+rVV10": {"on_each_member's_sign": {"agree": 1, "disagree": 0, "too_close_to_tell": 2}, "on_each_pair's_order": {"agree": 2, "disagree": 0, "too_close_to_tell": 1}, "mean_difference": -0.01, "mean_absolute_difference_as_percent_of_the_mean_size": 21.4, "mean_absolute_difference_in_changes_between_members_as_percent_of_their_mean_size": 14.3}, "rev-vdW-DF2 against r²SCAN+rVV10": {"on_each_member's_sign": {"agree": 1, "disagree": 0, "too_close_to_tell": 2}, "on_each_pair's_order": {"agree": 1, "disagree": 1, "too_close_to_tell": 1}, "mean_difference": 0.07, "mean_absolute_difference_as_percent_of_the_mean_size": 235.7, "mean_absolute_difference_in_changes_between_members_as_percent_of_their_mean_size": 221.4}, "RPBE against r²SCAN+rVV10": {"on_each_member's_sign": {"agree": 0, "disagree": 0, "too_close_to_tell": 3}, "on_each_pair's_order": {"agree": 1, "disagree": 1, "too_close_to_tell": 1}, "mean_difference": 0.0467, "mean_absolute_difference_as_percent_of_the_mean_size": 314.3, "mean_absolute_difference_in_changes_between_members_as_percent_of_their_mean_size": 278.6}}}, {"quantity": "the segregation energy from a deep layer to a bare top site, whose covering atom goes to the gas as half a molecule, in eV", "methods_and_checks": ["Plane-wave PAW DFT on slabs in the DFT code, with no zero-point terms. The structures were relaxed with r²SCAN+rVV10, and any other method is a single point on those. This sort of step missed our check against measurements. Against 6 measured segregation enthalpies on Si(001) and Ge(001), r²SCAN+rVV10 was off by 0.29 eV on average (53% of their mean size), and too low in 4. On the same structures the error was 0.30 eV (53%) in HSE06-D3(BJ), 0.26 eV (47%) in rev-vdW-DF2, 0.28 eV (51%) in RPBE. Of 9 differences over 0.3 eV between those cases, r²SCAN+rVV10 had the right sign in 8, and was off by 0.39 eV (72%) on average. The references are all one laboratory's, from growth that may not have reached equilibrium, and no compound was checked. RPBE has no dispersion term, so can put a state that dispersion binds, as it does a large adsorbed molecule, far too high. The methods' agreement is therefore also counted without it. "], "members": [{"member": "Cl", "r²SCAN+rVV10": 2.27, "HSE06-D3(BJ)": 2.1, "rev-vdW-DF2": 2.33, "RPBE": 2.0}, {"member": "H", "r²SCAN+rVV10": 0.75, "HSE06-D3(BJ)": 0.58, "rev-vdW-DF2": 0.88, "RPBE": 0.8}], "agreement": {"margin": 0.03, "all methods but RPBE": {"on_each_member's_sign": {"agree": 2, "disagree": 0}, "on_each_pair's_order": {"agree": 1, "disagree": 0}}, "all methods": {"on_each_member's_sign": {"agree": 2, "disagree": 0}, "on_each_pair's_order": {"agree": 1, "disagree": 0}}, "HSE06-D3(BJ) against r²SCAN+rVV10": {"on_each_member's_sign": {"agree": 2, "disagree": 0}, "on_each_pair's_order": {"agree": 1, "disagree": 0}, "mean_difference": -0.17, "mean_absolute_difference_as_percent_of_the_mean_size": 11.3, "mean_absolute_difference_in_changes_between_members_as_percent_of_their_mean_size": 0.0}, "rev-vdW-DF2 against r²SCAN+rVV10": {"on_each_member's_sign": {"agree": 2, "disagree": 0}, "on_each_pair's_order": {"agree": 1, "disagree": 0}, "mean_difference": 0.095, "mean_absolute_difference_as_percent_of_the_mean_size": 6.3, "mean_absolute_difference_in_changes_between_members_as_percent_of_their_mean_size": 4.6}, "RPBE against r²SCAN+rVV10": {"on_each_member's_sign": {"agree": 2, "disagree": 0}, "on_each_pair's_order": {"agree": 1, "disagree": 0}, "mean_difference": -0.11, "mean_absolute_difference_as_percent_of_the_mean_size": 10.6, "mean_absolute_difference_in_changes_between_members_as_percent_of_their_mean_size": 21.1}}}]}